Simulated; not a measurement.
{"formula": "CdZn3O4", "space_group": "Pmn2_1", "property": "point defect", "of": {"defect": "F on O's site", "site": ["O", "2a", 0, 0.8025, 0.129]}, "method": {"name": "r²SCAN supercell at one k-point, searched from several starting structures in PBEsol, relaxed in VASP, given its energies by single points in our DFT code, corrected for its size, and set against HSE06's band edges", "program": "VASP 6.6.1 for the supercells' structures, with our DFT code for their energies, our DFT code for the band edges and the permittivity, and pydefect 0.10.1 for the correction", "known_error": "Twenty donors' levels were 0.15 eV from measured ones on average, but the seven deeper than 0.1 eV were 0.4 off and the worst 1.4; formation energies were 0.5 eV off for Schottky and Frenkel pairs, nearly all in halides, and a like calculation of neutral oxygen vacancies was 0.8 eV off. All those tests but the oxygen vacancies' had VASP's energies for the supercells, and not our DFT code's. The cells weren't relaxed again in our DFT code, which would usually change the energies only slightly."}, "notes": ["Charges from +1 to −1 were calculated, in a supercell of 64 atoms whose images lie 10.3 Å apart. There, at one mean-value k-point, away from Γ, VASP relaxed twelve defect structures with PBEsol, and then, with r²SCAN, the best at each charge that the defect held. A relaxation stops, often at its first step in the second functional, once it is predicted to gain under 4 meV more in the first or 8 meV in the second, and that gain is counted. One that runs out of steps may have up to 50 meV left. The size correction (after Kumagai and Oba) uses a static permittivity of 9.7 to 10.6 by axis. Of three sites it is on the one that is lowest at a charge of +1, by 0.01 and 0.03 eV in PBEsol. Its other charges were started only there, and on another site its levels may differ.", "Only the nearest neighbours are listed, so longer bonds may be left out.", "The remaining notes are on the crystal's structure and ground state.", "The gap of an oxide of Zn, Cd, In or tetravalent Sn in r²SCAN is often half the real one."], "caution": "Some of these results are doubtful; see the notes after them.", "structure": {"cell": {"a": 6.657, "b": 5.757, "c": 5.338}, "sites": [["Cd", "2a", 0, 0.1637, 0], ["Zn", "2a", 0, 0.8226, 0.4986], ["Zn", "4b", 0.2486, 0.3361, 0.5005], ["O", "2a", 0, 0.1585, 0.583], ["O", "2a", 0, 0.8025, 0.129], ["O", "4b", 0.2325, 0.6545, 0.6319]], "relaxed_in": "r²SCAN", "starting_structure": "a calculated one from the Alexandria database"}, "values": {"host_band_gap_eV": 1.99, "stable_charges": [1, 0], "further_charges_may_be_stable": true, "transition_levels": [{"charges": "+1/0", "above_valence_band_eV": 1.96, "below_conduction_band_eV": 0.02, "kind": "shallow donor"}], "formation_energy_with_fermi_level_at_valence_band_top_eV": {"+1": -1.61, "0": 0.35}, "formation_energy_with_fermi_level_in_mid_gap_eV": -0.62, "growth_for_these_energies": {"favours_the_defect": "most", "chemical_potentials_from_elements_at_0_K_eV": {"F": -3.75, "O": -2.51}, "in_equilibrium_with": ["the phases into which the crystal would decompose, in its place", "elemental Cd", "solid CdO from the Materials Project", "solid Cd₄OF₆ from the Materials Project"]}}, "ground_state": {"method": "r²SCAN", "program": "our DFT code", "energy_above_hull_meV_per_atom": 25, "magnetic_order": "none"}, "notes_on_the_results": {"notes": ["Aligned by the mean electrostatic potential, HSE06's valence-band top lies 0.86 eV below r²SCAN's, and its conduction-band bottom 0.34 eV above r²SCAN's, whose gap is 0.78 eV with the supercell's settings. Unless it is said below, a deep level stays put while those edges move, so its depth changes by that edge's shift.", "The formation energies and levels are from single points in our DFT code with r²SCAN, at the same k-point, on the structures that VASP relaxed: the perfect cell's and the defect's at a charge of +1. The elements' energies are our DFT code's too, as the chemical potentials are. The structures, the spins, the orbitals that decide which states count and the band masses are VASP's. So are r²SCAN's own gap and band edges above.", "The level (+1/0) is shallow: no deeper state of its electron was found by a search that began in PBEsol, and a hydrogen-like model with a calculated band mass of 0.17 free-electron masses binds it by roughly 0.023 eV.", "At a charge of +1, it has 3 Zn at 2.18 Å and 1 Cd at 2.34 Å, where O had 3 Zn at 1.98 Å and 1 Cd at 2.19 Å.", "These energies put the crystal 25 meV per atom above its competing phases of other formulas, which is within the functional's error, so it is taken as level with them, which narrows the chemical potentials' range or fixes them.", "At a charge of −1 the extra electrons spread widely from each of the search's usual starting structures that settled in PBEsol, whose conduction band lies too low. So four distorted starting structures were relaxed again at a k-point where that band lies 1.00 eV higher. The lowest structure that kept those electrons localised gave no such state back at the usual k-point, with its atoms held. A DX centre isn't ruled out.", "F₂ and O₂ are taken as no richer than at 1000 K and 1 bar, and all else is at 0 K. With the Fermi level less than 1.61 eV above the valence-band top its energy is below zero, so it would form until it had pushed the Fermi level back.", "The remaining notes are on the crystal's structure and ground state.", "Learned potentials relaxed some other structures of this formula and put them higher, and DFT didn't calculate them, so one may still be lower."]}, "run_times": {"this_property": ["Our DFT code, r²SCAN single point (16 atoms, 48 k-points): 13 s on 4 vCPUs (Intel Xeon).", "Our DFT code, HSE06 single point (16 atoms, 90 k-points): 2.0 min on 16 vCPUs (Intel Xeon).", "Our DFT code, r²SCAN single point with band energies (16 atoms, 108 k-points, bands at 4 k-points): 26 s on 4 vCPUs (Intel Xeon).", "Our DFT code, r²SCAN DFPT Γ-point phonons, permittivity and Born charges with their ground state (16 atoms, 200 k-points, 990-point k-mesh for the density and further k-points of its own for the field's response): 4.9 min on 16 vCPUs (AMD EPYC).", "pydefect, finite-size charge corrections, 12 runs: 2 to 3 s each on 4 vCPUs (AMD EPYC), summing to 27 s.", "Our DFT code, r²SCAN single point, 2 runs (64 atoms, 1 k-point): 22 s and 24 s (charged cell) on 4 vCPUs (Intel Xeon).", "Its runs, timed or not, include those on the perfect crystal, and any on an element, but not those behind its hull of competing phases."]}}